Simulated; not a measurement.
{"formula": "Na2CeInS4", "space_group": "P2/m", "property": "band gap", "method": {"name": "HSE06, without phonons or spin–orbit coupling", "program": "dft", "known_error": "We have no test on such magnets, and in our tests on 44 magnetic insulators of 3d metals HSE06 missed the measured gap by 0.7 eV on average."}, "notes": ["The least direct gap is taken within one spin.", "HSE06 with spin–orbit coupling isn't set up here for magnets.", "Spin–orbit coupling, which is left out, splits a partly filled f shell, and may change this gap markedly.", "Coordinates of k are in the reciprocal axes of the conventional cell.", "The remaining notes are on the crystal's structure and ground state.", "r²SCAN leaves the 4f electron of trivalent Ce at the Fermi level, which can make an insulator a metal. A partly filled 4f shell has several states in r²SCAN, and a calculation can end in one that is up to 0.1 eV per atom above the lowest.", "r²SCAN can give a metal moments that are too large, or that the real one lacks, and can choose the wrong order."], "caution": "The crystal's structure or ground state is in some doubt; see the notes after the results.", "structure": {"cell": {"a": 6.883, "b": 3.992, "c": 7.085, "beta": 109.22}, "sites": [["Na", "1a", 0, 0, 0], ["Na", "1e", 0.5, 0.5, 0], ["Ce", "1f", 0, 0.5, 0.5], ["In", "1g", 0.5, 0, 0.5], ["S", "2m", 0.2574, 0, 0.7354], ["S", "2n", 0.2756, 0.5, 0.2752]], "relaxed_in": "r²SCAN", "starting_structure": "a calculated one from the Alexandria database"}, "values": {"band_gap_eV": 1.7, "gap_type": "indirect", "valence_top_at": "zone-boundary point k = (0, 0.5, 0)", "conduction_bottom_at": "Γ", "least_direct_gap_eV": 1.78, "least_direct_gap_at": "Γ", "band_gap_with_spin_orbit_eV": null}, "ground_state": {"method": "r²SCAN", "program": "dft", "energy_above_hull_meV_per_atom": 46, "band_gap_eV": 0.0, "magnetic_order": "ferromagnetic", "kind_of_order_is_decided_in_this_method": false}, "notes_on_the_results": {"notes": ["Both edges belong to the majority spin.", "The structure was relaxed as a metal's, since r²SCAN leaves it no gap.", "The remaining notes are on the crystal's structure and ground state.", "The magnetic order is undecided, since the lowest states are too close to rank with confidence."]}, "run_times": {"this_property": ["HSE06 single point with band energies (8 atoms, 80 k-points, bands at 6 k-points, spin-polarised): 5.3 min on 16 vCPUs (Intel Xeon)."]}}